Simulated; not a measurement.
{"formula": "As2Se3", "space_group": "C2/m", "property": "a dopant's or impurity's charge states, levels and formation energy", "of": {"defect": "Pt on As's site", "site": ["As", "4i", 0.2954, 0, 0.8623]}, "series": ["Guests on As's site in As2Se3 (C2/m)", "Pt on As's site in different crystals"], "results": {"r²SCAN+rVV10": {"method": {"name": "r²SCAN+rVV10 supercell at one k-point, searched from several starting structures in PBEsol, corrected for its size, and set against HSE06's band edges", "program": "VASP 6.6.1 for the supercells and the alignment of the band edges, and our DFT code for the host's permittivities, gap in HSE06 and competing phases, with our own scripts for the search, the relaxations and the size correction", "known_error": "As it's run here, against 33 measured levels of 4d and 5d metals on a site (21 in Si or Ge), this method was 0.18 eV off on average, or 14% of the gap (35% at worst), and mostly too high, where guessing mid-gap is 26% off. Any that it didn't find in the gap (5) count as at its edge. That passed our mark. For impurities of all sorts it missed our pass mark in Ge, since it lacked over a fifth of the levels and it often mistook the change from one guest to another: 29 levels were 24% of the gap off on average, and mostly too high. The tests of the method as it's run here weren't blind: the calculation, and our rules for which values count, were refined after results on those cases had been seen, though nothing was fitted to them. Formation energies were checked only for 8 interstitial 3d metals in Si, and were 0.43 eV (16%) from measured ones on average, and mostly too low.", "formation_energies": "They are VASP's, and aren't shifted to our DFT code's, since no repeat in that code gave one. Only one of the host's elements is set by our DFT code's formation energy of the host. VASP's PAW files here are lighter, and on 247 binary compounds such files' formation energies differed from our DFT code's by 2% on average, but by up to 0.6 eV an ion in oxides."}, "values": {"stable_charges": null, "transition_levels": null, "formation_energy_with_fermi_level_at_valence_band_top_eV": null, "formation_energy_with_fermi_level_in_mid_gap_eV": null}}, "HSE06": {"method": {"name": "HSE06 supercell at one k-point, with the atoms relaxed from where r²SCAN+rVV10 left them after a search in PBEsol, and corrected for its size", "program": "Our DFT code, after the semilocal runs in VASP 6.6.1, with our own scripts for the search, the relaxations and the size correction", "known_error": "As it's run here, against 33 measured levels of 4d and 5d metals on a site (21 in Si or Ge), this method was 0.12 eV off on average, or 10% of the gap (32% at worst), and mostly too high, where guessing mid-gap is 26% off. Any that it didn't find in the gap (6) count as at its edge. That passed our mark. For impurities of all sorts it missed our pass mark in Ge, since it lacked over a fifth of the levels and it often mistook the change from one guest to another: 30 levels were 24% of the gap off on average, and mostly too high. The tests of the method as it's run here weren't blind: the calculation, and our rules for which values count, were refined after results on those cases had been seen, though nothing was fitted to them."}, "values": {"stable_charges": null, "transition_levels": null}}, "DD-RSH-CAM": {"method": {"name": "DD-RSH-CAM supercell at one k-point, with the atoms relaxed from where r²SCAN+rVV10 left them after a search in PBEsol, and corrected for its size", "program": "Our DFT code, after the semilocal runs in VASP 6.6.1, with our own scripts for the search, the relaxations and the size correction", "known_error": "As it's run here, against 31 measured levels of 4d and 5d metals on a site (21 in Si or Ge), this method was 0.17 eV off on average, or 13% of the gap (32% at worst), and mostly too high, where guessing mid-gap is 25% off. Any that it didn't find in the gap (6) count as at its edge. That passed our mark. It gave no value for 2 more. For impurities of all sorts it missed our pass mark in Ge, since it lacked over a fifth of the levels and it often mistook the change from one guest to another: 30 levels were 23% of the gap off on average, and mostly too high. The tests of the method as it's run here weren't blind: the calculation, and our rules for which values count, were refined after results on those cases had been seen, though nothing was fitted to them."}, "values": {"stable_charges": null, "transition_levels": null}}}, "agreement": "No functional gave this defect settled charges or levels, so there are none to compare.", "explaining_quantities": {"about": "These are for the first supercell, and the charges that came out stable, except those whose energy is only an estimate. Each functional relaxes from the last one's structure, and stops once it's predicted to gain under 8 meV more (16 in r²SCAN, after its first step), so distances may be a few hundredths of an Å off its own minimum, or still the last one's. One k-point can split bonds that should be equal, by as much as 6% for a soft centre in a narrow gap, and so a splitting of that size doesn't show a real distortion. A guest's move off its site may be false too. Orbitals are Kohn–Sham ones at the supercell's one k-point, which misses the band edges, and count from that functional's own valence-band top with no correction for the cell's charge, so they aren't transition levels. The nearest atoms needn't all be bonded.", "host_band_edges_on_r²SCAN+rVV10's_structure_with_the_mean_potentials_aligned": {"r²SCAN+rVV10": {"valence_band_top_eV": 0.0, "conduction_band_bottom_eV": 0.74}, "HSE06": {"valence_band_top_eV": -0.15, "conduction_band_bottom_eV": 0.91}}, "r²SCAN+rVV10": {"moments_and_shares": "within VASP's atomic spheres", "nearest_atoms_of_the_replaced_atom_Å": {"Se": [2.53, 2.61, 2.61, 2.76, 2.76, 2.83]}, "by_charge": {"+1": {"is_settled": false, "nearest_atoms_Å": {"Se": [2.49, 2.5, 2.54, 2.54, 2.54, 2.54]}, "guest_off_its_site_Å": 0.16, "largest_move_of_a_host_atom_Å": 0.27, "the_cell's_moment_μB": 0, "highest_filled_orbital": {"eV": -0.11, "percent_on_the_guest": 2}, "lowest_empty_orbital": {"eV": 0.95, "percent_on_the_guest": 18}}, "-3": {"is_settled": false, "nearest_atoms_Å": {"Se": [2.4, 2.42, 2.55, 3.29, 3.59], "As": [2.42]}, "guest_off_its_site_Å": 1.4, "largest_move_of_a_host_atom_Å": 0.88, "the_cell's_moment_μB": 0, "highest_filled_orbital": {"eV": -0.08, "percent_on_the_guest": 6}, "lowest_empty_orbital": {"eV": 1.29, "percent_on_the_guest": 4}}}}, "HSE06": {"moments_and_shares": "Hirshfeld's and Voronoi's, in our DFT code", "nearest_atoms_of_the_replaced_atom_Å": {"Se": [2.51, 2.6, 2.6, 2.76, 2.76, 2.83]}, "by_charge": {"+1": {"is_settled": false, "nearest_atoms_Å": {"Se": [2.47, 2.5, 2.52, 2.52, 2.53, 2.53]}, "guest_off_its_site_Å": 0.18, "largest_move_of_a_host_atom_Å": 0.28, "the_cell's_moment_μB": 0, "highest_filled_orbital": {"eV": -0.14, "percent_on_the_guest": 1}, "lowest_empty_orbital": {"eV": 1.35, "percent_on_the_guest": 6}}, "-3": {"is_settled": false, "nearest_atoms_Å": {"Se": [2.39, 2.43, 2.54, 3.22, 3.62], "As": [2.42]}, "guest_off_its_site_Å": 1.38, "largest_move_of_a_host_atom_Å": 0.87, "the_cell's_moment_μB": 0, "highest_filled_orbital": {"eV": -0.12, "percent_on_the_guest": 2}, "lowest_empty_orbital": {"eV": 1.68, "percent_on_the_guest": 2}}}}, "DD-RSH-CAM": {"moments_and_shares": "Hirshfeld's and Voronoi's, in our DFT code", "nearest_atoms_of_the_replaced_atom_Å": {"Se": [2.52, 2.6, 2.6, 2.76, 2.76, 2.82]}, "by_charge": {"+1": {"is_settled": false, "nearest_atoms_Å": {"Se": [2.47, 2.5, 2.53, 2.53, 2.53, 2.53]}, "guest_off_its_site_Å": 0.18, "largest_move_of_a_host_atom_Å": 0.27, "the_cell's_moment_μB": 0, "highest_filled_orbital": {"eV": -0.13, "percent_on_the_guest": 1}, "lowest_empty_orbital": {"eV": 1.25, "percent_on_the_guest": 8}}, "-3": {"is_settled": false, "nearest_atoms_Å": {"Se": [2.39, 2.44, 2.56, 3.27, 3.62], "As": [2.43]}, "guest_off_its_site_Å": 1.4, "largest_move_of_a_host_atom_Å": 0.88, "the_cell's_moment_μB": 0, "highest_filled_orbital": {"eV": -0.12, "percent_on_the_guest": 2}, "lowest_empty_orbital": {"eV": 1.56, "percent_on_the_guest": 2}}}}}, "structure": {"host": {"relaxed_in": "r²SCAN+rVV10", "relaxed_by": "our DFT code", "cell": {"a": 13.681, "b": 3.733, "c": 9.505, "beta": 94.74}, "sites": [["As", "4i", 0.1153, 0, 0.4327], ["As", "4i", 0.2954, 0, 0.8623], ["Se", "4i", 0.131, 0, 0.966], ["Se", "4i", 0.2728, 0, 0.3345], ["Se", "4i", 0.4666, 0, 0.7111]], "starting_structure": "a measured one from the Crystallography Open Database"}, "defect_in_r²SCAN+rVV10": {"supercell_vectors_Å": [[-0.808, 0.0, 9.471], [6.841, -9.333, 0.016], [6.841, 9.333, 0.016]], "the_16_nearest_atoms_from_the_guest_by_charge_Å": {"+1, not settled": [["Se", 2.16, 0.0, -1.25], ["Se", -2.22, 0.0, 1.15], ["Se", -0.76, 1.77, -1.65], ["Se", -0.76, -1.78, -1.64], ["Se", 0.81, -1.74, 1.67], ["Se", 0.81, 1.74, 1.67], ["As", -1.47, -1.85, 2.78], ["As", -1.47, 1.86, 2.78], ["As", 1.42, -1.96, -2.73], ["As", 1.42, 1.96, -2.74], ["As", 0.0, 3.77, 0.16], ["As", 0.0, -3.77, 0.16], ["Se", -2.33, 3.73, 1.15], ["Se", -2.33, -3.73, 1.15], ["As", -2.23, 0.0, -3.98], ["Se", 2.43, -3.73, -1.3]], "-3, not settled": [["Se", 1.51, 1.12, -1.49], ["As", 0.16, -1.35, -2.0], ["Se", -0.54, -1.61, 1.73], ["Se", -0.42, 2.03, 1.5], ["Se", -2.29, -1.54, -1.81], ["Se", 3.13, -1.44, 1.01], ["Se", -1.99, 2.29, -1.98], ["As", -1.39, -3.51, 0.27], ["As", 0.23, 2.57, -2.9], ["Se", 1.1, -3.55, -1.14], ["Se", -3.74, 0.28, 1.16], ["Se", 3.19, 2.31, 1.15], ["As", -2.9, -1.43, 2.65], ["As", -2.69, 1.99, 2.54], ["As", -1.33, 4.03, 0.02], ["Se", 1.46, 0.33, 4.0]]}}}, "notes": {"on all the methods": ["Charges from +3 to −3 were calculated, in a supercell of 50 atoms whose images lie 9.5 Å apart. There, at one mean-value k-point, away from Γ, VASP relaxed 67 defect structures with PBEsol, and then, with r²SCAN+rVV10, the best at each charge that the defect held. A relaxation stops, often at its first step in the second functional, once it is predicted to gain under 4 meV more in the first or 8 meV in the second (16 after its first step), and that gain is counted. One that runs out of steps may have up to 50 meV left. The size correction (after Kumagai and Oba) uses a static permittivity of 13 to 101 by axis. Each of two sites of As had its own search through the charges. The numbers here are for the site As2, on which the defect costs least in PBEsol at a charge of +1.", "The levels on the other site are only for information, and are from r²SCAN+rVV10's energies, counted from HSE06's valence-band top. On As1 it costs 0.32 eV more in mid-gap, and has (+1/−1) at 0.15 eV.", "Only the nearest neighbours are listed, so longer bonds may be left out.", "An element's sites are numbered in the order in which the structure lists them.", "Every value leaves out spin–orbit coupling, which in r²SCAN+rVV10 hardly changes the host's gap. It is strong in the 5d shell of Pt, so any level or spin that involves that shell is less sure.", "The host was relaxed with its symmetry kept. On a coarser k-mesh that both codes took, VASP's gap with the supercell's PAW files differs from our DFT code's in HSE06 by −0.013 eV (−1.2%), and in DD-RSH-CAM by +0.009 eV (+0.9%).", "DD-RSH-CAM's share of exact exchange comes from the electronic permittivity in r²SCAN, and wasn't made self-consistent. Fitted to the screening in the random-phase approximation on r²SCAN's bands, its inverse range is 1.22 Å⁻¹.", "The search can miss a lower structure. In the quickest 59 settled defects of a random sample, twelve further random starting structures at each charge that they held lowered the least energy at some Fermi level by over 0.1 eV in 8, in r²SCAN's first supercell, and by up to 1.3 eV (26% of that gap). This record's search had no such random structures.", "These energies are the first supercell's alone, at one k-point. ", "To scale any error here, 0.1 eV is 9.4% of this crystal's gap in HSE06. The tests and other runs of ours that the methods' notes cite mostly used earlier builds of the programs."], "on r²SCAN+rVV10": ["The band edges are HSE06's, by our DFT code, 1.1 eV apart, with the top placed by VASP. Aligned by the mean electrostatic potential, HSE06's valence-band top lies 0.15 eV below r²SCAN+rVV10's, and its conduction-band bottom 0.17 eV above r²SCAN+rVV10's, whose gap is 0.74 eV with the supercell's settings. Unless it is said below, a deep level stays put while those edges move, so its depth changes by that edge's shift.", "The defect's levels aren't settled, since at a charge of −3 a rearrangement reached the far half of the cell. Started from the same rearrangement, the perfect supercell gains nothing that matters in PBEsol, so the rearrangement is the defect's own, and reaches too far for this cell.", "The study goes on without counting those runs of the defect, so none of the numbers below is settled. As the Fermi level rises through the gap, the defect's charge goes from +1 to −3. (+1/−3) lies 0.79 eV above the valence-band top and 0.27 eV below the conduction-band bottom. It takes more than one electron at once (negative U), and there the charge 0 lies 0.27 eV higher by a hydrogen-like estimate, −1 lies 0.07 eV higher and −2 lies 0.40 eV higher.", "At a charge of +1, it has 6 Se at 2.49 to 2.54 Å, where As had 6 Se at 2.53 to 2.85 Å. At a charge of −3, it has 3 Se at 2.40 to 2.55 Å and 1 As at 2.42 Å, where As had 6 Se at 2.53 to 2.85 Å (of which 3 Se are now 3.29 to 3.93 Å away), and lies 1.4 Å off the site, and one Se atom has moved 0.9 Å away from the defect's site.", "Formation energy, not settled: 0.36 eV with the Fermi level in mid-gap (−0.17 eV at the valence-band top and −0.19 eV at the conduction-band bottom), under the conditions of growth that favour the defect most, with chemical potentials, counted from the elements at 0 K, of −1.27 eV for Pt and −0.26 eV for As, in equilibrium with solid PtSe₂ from the Materials Project and solid PtAs₂ from the Materials Project. Where the energy is below zero, the defect would form until it had moved the Fermi level.", "At a charge of −2 the defect can capture an electron from the conduction-band bottom, which frees 0.67 eV. Its luminescence isn't settled, since its levels aren't, so these numbers are only for information. The atoms then move, by 25.5 amu^½ Å in mass-weighted distance, and give 0.62 eV to phonons, so the emission peaks at 0.04 eV. By the forces that set off that motion, the phonons' mean energy is 9 meV, and so the Huang–Rhys factor is 71. That makes the band 0.17 eV wide at half its height in the cold, and 0.43 eV at 300 K. The two states' parabolas cross 0.00 eV up, which is the classical barrier to capture without light. Any error in HSE06's gap passes into these energies. This capture is at the level (−2/−3), 0.39 eV above the valence-band top and 0.67 eV below the conduction-band bottom. That isn't among the levels above, since the state at a charge of −2 misses being stable by 0.40 eV where it comes nearest. In that state, with one unpaired electron and 57% of the atoms' spin on one Pt and one Se, it has 6 Se at 2.47 to 2.77 Å, where As had 6 Se at 2.53 to 2.85 Å, and lies 0.3 Å off the site.", "At a charge of −3 at least one starting structure didn't settle, or moved atoms too far out for this cell, and is left out. Where Pt has a partly filled d or f shell, its levels are less sure, since r²SCAN misplaces such a shell. That near the conduction-band bottom, and at so high a charge, (+1/−3) may not lie in the gap at all, given the error of the correction for the cell's size.", "These further numbers aren't settled. Another state at a charge of −3 isn't counted, since a rearrangement reached the far half of the cell. If it is counted, then by r²SCAN+rVV10's own states, at +1, 0, −1, −2 and −3, the uncounted state at a charge of −3 misses being stable by 0.17 eV.", "The chemical potentials rest on energies at 0 K in r²SCAN+rVV10, by our DFT code, of the elements, the host and any competing phases, each relaxed within its symmetry and searched for lower magnetic states in small cells. Those phases were picked from lists of known and predicted crystals by earlier calculations and learned potentials' estimates, so one may have been missed. Unmeasured cells that seem to be only the host with a little of the guest weren't counted."], "on HSE06": ["The defect's levels aren't settled, since at a charge of −3 a rearrangement reached the far half of the cell. Started from the same rearrangement, the perfect supercell gains nothing that matters in PBEsol, so the rearrangement is the defect's own, and reaches too far for this cell. The study goes on without counting those runs of the defect, so none of the numbers below is settled.", "Our DFT code then relaxed the perfect cell and seven of the defect's structures in HSE06, on the same lattice but without dispersion forces. The perfect cell's atoms moved by up to 0.03 Å, which gained 0.09 eV, and the defect's structures were given the same moves beforehand. The valence-band top and the gap of 1.02 eV are HSE06's by our DFT code for the crystal's own cell, whose atoms were relaxed likewise, but on a k-mesh and with its symmetry kept. That narrowed the gap by 0.04 eV.", "At each structure's end our DFT code searched for a lower electronic state, with the net spin free. The atoms were held in that search, so it can miss a state that is lower only once they have moved. For the states that count it found none more than 0.03 eV lower.", "As the Fermi level rises through the gap, the defect's charge goes from +1 to −3. (+1/−3) lies 0.79 eV above the valence-band top and 0.24 eV below the conduction-band bottom. It takes more than one electron at once (negative U), and there the charge 0 lies 0.16 eV higher, −1 lies 0.07 eV higher and −2 lies 0.30 eV higher.", "Counting from the valence-band top, the study from r²SCAN+rVV10's energies, in HSE06's gap of 1.06 eV on r²SCAN's structure, has (+1/−3) at 0.79 eV.", "At a charge of +1, it has 6 Se at 2.47 to 2.53 Å, where As had 6 Se at 2.51 to 2.85 Å. At a charge of −3, it has 3 Se at 2.39 to 2.54 Å and 1 As at 2.42 Å, where As had 6 Se at 2.51 to 2.85 Å (of which 3 Se are now 3.22 to 3.93 Å away), and lies 1.4 Å off the site, and one Se atom has moved 0.9 Å off its site.", "The defect's own relaxation in HSE06 gained 0.02 eV at +1, 0.02 eV at 0, 0.09 eV at −1, 0.09 eV at −2 and 0.07 eV at −3.", "At a charge of −2 the defect can capture an electron from the conduction-band bottom, which frees 0.53 eV. Its luminescence isn't settled, since its levels aren't, so these numbers are only for information. The atoms then move, by 25.9 amu^½ Å in mass-weighted distance, and give 0.71 eV to phonons, which is more than that, so it gives off no light. By the forces that set off that motion, the phonons' mean energy is 10 meV, and so the Huang–Rhys factor is 72. The two states' parabolas cross 0.01 eV up, which is the classical barrier to capture without light. Any error in HSE06's gap passes into these energies. This capture is at the level (−2/−3), 0.49 eV above the valence-band top and 0.53 eV below the conduction-band bottom. That isn't among the levels above, since the state at a charge of −2 misses being stable by 0.30 eV where it comes nearest. In that state, with one unpaired electron and 54% of the atoms' spin on one Pt and one Se, it has 6 Se at 2.46 to 2.78 Å, where As had 6 Se at 2.51 to 2.85 Å, and lies 0.3 Å off the site, and 2 As atoms have moved 0.6 to 0.7 Å towards the defect's site.", "At a charge of −3 at least one starting structure didn't settle, or moved atoms too far out for this cell, and is left out. Where Pt has a partly filled d or f shell, its levels are less sure, since its starting structures and spins come from semilocal functionals, and a hybrid too can misplace such a shell. That near the conduction-band bottom, and at so high a charge, (+1/−3) may not lie in the gap at all, given the error of the correction for the cell's size.", "These further numbers aren't settled. Another state at a charge of −3 isn't counted, since a rearrangement reached the far half of the cell before the hybrid's own relaxation. If it is counted, then by HSE06's own states, at +1, 0, −1, −2 and −3, the uncounted state at a charge of −3 misses being stable by 0.35 eV."], "on DD-RSH-CAM": ["The defect's levels aren't settled, since at a charge of −3 a rearrangement reached the far half of the cell. Started from the same rearrangement, the perfect supercell gains nothing that matters in PBEsol, so the rearrangement is the defect's own, and reaches too far for this cell. The study goes on without counting those runs of the defect, so none of the numbers below is settled.", "Our DFT code then relaxed the perfect cell and seven of the defect's structures in DD-RSH-CAM, on the same lattice but without dispersion forces. The perfect cell's atoms moved by up to 0.02 Å, which gained 0.05 eV, and the defect's structures were given the same moves beforehand. The valence-band top and the gap of 0.94 eV are DD-RSH-CAM's by our DFT code for the crystal's own cell, whose atoms were relaxed likewise, but on a k-mesh and with its symmetry kept. That narrowed the gap by 0.02 eV. DD-RSH-CAM's share of exact exchange falls from 100% at short range to 6% at long range, which is the inverse of the crystal's electronic permittivity, and is half way between at 0.4 Å.", "At each structure's end our DFT code searched for a lower electronic state, with the net spin free. The atoms were held in that search, so it can miss a state that is lower only once they have moved. For the states that count it found none more than 0.03 eV lower.", "As the Fermi level rises through the gap, the defect's charge goes from +1 to −3. (+1/−3) lies 0.73 eV above the valence-band top and 0.20 eV below the conduction-band bottom. It takes more than one electron at once (negative U), and there the charge 0 lies 0.07 eV higher, −1 lies 0.13 eV higher and −2 lies 0.26 eV higher.", "Counting from the valence-band top, the study from r²SCAN+rVV10's energies, in HSE06's gap of 1.1 eV, has (+1/−3) at 0.79 eV. That puts (+1/−3) 0.27 eV below HSE06's conduction-band bottom.", "At a charge of +1, it has 6 Se at 2.47 to 2.53 Å, where As had 6 Se at 2.52 to 2.84 Å. At a charge of −3, it has 3 Se at 2.39 to 2.56 Å and 1 As at 2.43 Å, where As had 6 Se at 2.52 to 2.84 Å (of which 3 Se are now 3.27 to 3.94 Å away), and lies 1.4 Å off the site, and one Se atom has moved 0.9 Å off its site.", "The defect's own relaxation in DD-RSH-CAM gained 0.02 eV at +1, 0.02 eV at 0, 0.03 eV at −1, 0.04 eV at −2 and 0.03 eV at −3.", "At a charge of −3 the defect can capture a hole from the valence-band top, which frees 0.48 eV. Its luminescence isn't settled, since with the atoms held the charge of −2 didn't stay on the defect, so these numbers are only for information. The atoms then move, by 25.8 amu^½ Å in mass-weighted distance, and give 0.41 eV to phonons, so the emission peaks at 0.07 eV. Of that relaxation, 0.13 eV is the correction for the cell's size, mostly for the ions' polarisation beyond it. The motion and its forces are only those within the cell. By the forces that set off that motion, the phonons' mean energy is 6 meV, and so the Huang–Rhys factor is 70. That makes the band 0.12 eV wide at half its height in the cold, and 0.34 eV at 300 K. The two states' parabolas cross 0.00 eV up, which is the classical barrier to capture without light. Any error in DD-RSH-CAM's gap passes into these energies. This capture is at the level (−2/−3), 0.48 eV above the valence-band top and 0.46 eV below the conduction-band bottom. That isn't among the levels above, since the state at a charge of −2 misses being stable by 0.26 eV where it comes nearest. In that state, with one unpaired electron and 54% of the atoms' spin on one Pt and one Se, it has 6 Se at 2.47 to 2.79 Å, where As had 6 Se at 2.52 to 2.84 Å, and lies 0.3 Å off the site, and 2 As atoms have moved 0.5 to 0.7 Å towards the defect's site.", "At a charge of −3 at least one starting structure didn't settle, or moved atoms too far out for this cell, and is left out. Where Pt has a partly filled d or f shell, its levels are less sure, since its starting structures and spins come from semilocal functionals, and a hybrid too can misplace such a shell. That near the conduction-band bottom, and at so high a charge, (+1/−3) may not lie in the gap at all, given the error of the correction for the cell's size.", "These further numbers aren't settled. Another state at a charge of −3 isn't counted, since a rearrangement reached the far half of the cell before the hybrid's own relaxation. If it is counted, then by DD-RSH-CAM's own states, at +1, 0, −1, −2 and −3, the uncounted state at a charge of −3 misses being stable by 0.36 eV."]}, "run_times": ["HSE06 single point, with a search for lower states, in our DFT code, 2 runs (50 atoms): 201 to 217 s each on 8 vCPUs (Intel Xeon).", "HSE06 relaxation, with a search for lower states, in our DFT code, 9 runs (50 atoms): 228 to 1,499 s each on 8 vCPUs (AMD EPYC, Intel Xeon).", "HSE06 band edges of the host in our DFT code, 2 runs (10 atoms): 59 to 85 s each on 16 vCPUs (Intel Xeon).", "HSE06 relaxation of the host's own cell in our DFT code (10 atoms): 69 s on 8 vCPUs (AMD EPYC).", "DD-RSH-CAM single point, with a search for lower states, in our DFT code, 2 runs (50 atoms): 426 to 1,146 s each on 8 vCPUs (Intel Xeon).", "DD-RSH-CAM relaxation, with a search for lower states, in our DFT code, 8 runs (50 atoms): 346 to 2,734 s each on 8 vCPUs (AMD EPYC, Intel Xeon).", "DD-RSH-CAM band edges of the host in our DFT code, 2 runs (10 atoms): 74 to 125 s each on 16 vCPUs (Intel Xeon).", "DD-RSH-CAM relaxation of the host's own cell in our DFT code (10 atoms): 66 s on 8 vCPUs (AMD EPYC)."]}